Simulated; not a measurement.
{"formula": "CsH", "space_group": "Fm-3m", "property": "the elastic constants, and the bulk, shear and Young's moduli", "method": {"name": "small strains, starting from the crystal as relaxed in revPBE+D3", "program": "our DFT code", "run_in": "revPBE+D3", "as_run": ["Our DFT code strained the relaxed crystal, in revPBE+D3."], "in_general": "The cell is strained slightly along each independent direction, its atoms are relaxed, and the elastic constants are read from the stresses, in the ground state's own method and magnetic order. The moduli are Hill's means for a dense polycrystal at 0 K. They say how a perfect crystal gives at first, and nothing of when it yields or breaks. Our DFT code, VASP or ABINIT gives the forces and stresses, and our own scripts fit the constants to them. Outside our DFT code they also relax the atoms, and they correct VASP's stress for its cutoff."}, "notes": ["Our DFT code strained the relaxed crystal, in revPBE+D3."], "values": {"bulk_modulus_in_GPa": 9, "shear_modulus_in_GPa": 7, "Young's_modulus_in_GPa": 17}, "structure": {"cell": {"a": 6.406}, "sites": [["Cs", "4a", 0, 0, 0], ["H", "4b", 0.5, 0.5, 0.5]], "relaxed_in": "revPBE+D3", "starting_structure": "a measured one from the Crystallography Open Database"}, "notes_on_the_results": {"notes": ["Elastic constants in GPa (atoms relaxed under strains of about 1%): C₁₁ = 22.0, C₁₂ = 2.3, C₄₄ = 5.7.", "A polycrystal, by Hill's mean: bulk modulus 8.9 GPa, shear modulus 7.1 GPa, Young's modulus 16.9 GPa, Poisson's ratio 0.18."]}, "run_times": {"this_calculation": ["Our DFT code, revPBE+D3 relaxation in a fixed cell for the elastic constants, 2 runs (2 atoms, 7×7×7 k-mesh, 1 step): 1 s each on 4 vCPUs (AMD EPYC)."]}}